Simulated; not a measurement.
{"formula": "Pd8Cu2Sn", "space_group": "C2/m", "property": "plasma frequency and Fermi velocity", "method": {"name": "r²SCAN", "program": "The DFT code and BoltzTraP2 26.3.1", "known_error": "In our tests on 28 metals, its plasma frequencies missed the measured ones by 13% in the median and were mostly too high, most of all in the magnets Fe and FeSn, at 1.7 and 2.6 times the measured."}, "notes": ["BoltzTraP2 interpolated the bands from 7352 irreducible k-points. The sums over the Fermi surface are at 300 K, without spin–orbit coupling. The plasma frequency is Drude's, unscreened. All electrons are taken to have one mean free path λ, which isn't calculated. Correlations that make electrons heavier are left out."], "values": {"plasma_frequency_eV": 4.04, "rms_fermi_velocity_1e5_m_per_s": 3.89, "resistivity_times_mean_free_path_1e-16_ohm_m2": 14.0, "lowest_plasma_frequency_eV": 3.73, "highest_plasma_frequency_eV": 4.47, "resistivity_times_mean_free_path_along_best_axis_1e-16_ohm_m2": 12.3, "resistivity_times_mean_free_path_along_worst_axis_1e-16_ohm_m2": 16.3}, "structure": {"cell": {"a": 13.833, "b": 3.975, "c": 6.146, "beta": 106.32}, "sites": [["Pd", "4i", 0.0977, 0, 0.4622], ["Pd", "4i", 0.1829, 0, 0.9173], ["Pd", "4i", 0.3563, 0, 0.8004], ["Pd", "4i", 0.4527, 0, 0.2721], ["Cu", "4i", 0.2733, 0, 0.3617], ["Sn", "2a", 0, 0, 0]], "relaxed_in": "r²SCAN", "starting_structure": "a calculated one from the Alexandria database"}, "ground_state": {"method": "r²SCAN", "program": "dft", "energy_above_hull_meV_per_atom": 13, "magnetic_order": "none"}, "notes_on_the_results": {"notes": ["The plasma frequency is 4.47 eV at 27° from [101], 3.88 at 16° from [10−1] and 3.73 along b, with a root mean square of 4.04. On their own k-mesh, these sums have 0.61 states per eV and atom at the Fermi level.", "The resistivity times λ is 12.3 × 10⁻¹⁶ Ω m² at 27° from [101], 13.9 along b and 16.3 at 17° from [10−1], with a harmonic mean of 14.0."]}, "run_times": {"this_property": ["r²SCAN single point with band energies, 21 runs (11 atoms, 315 k-points): from 14 s (bands at 128 k-points) to 29 s (bands at 685 k-points) on 16 vCPUs (AMD EPYC), summing to 8.0 min.", "BoltzTraP2, band interpolation and Boltzmann transport, 4 runs (11 atoms): from 5 s (7 bands, 128 irreducible k-points) to 49 s (8 bands, 2,740 irreducible k-points) on 4 vCPUs (AMD EPYC), summing to 72 s.", "BoltzTraP2, band interpolation and Boltzmann transport (11 atoms, 8 bands, 7,352 irreducible k-points): 2.7 min on 32 vCPUs (AMD EPYC).", "Together these used 3.7 vCPU-hours."]}}